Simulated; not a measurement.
{"formula": "LiCuScF6", "space_group": "P4_2nm", "property": "Bader charges", "method": {"name": "r²SCAN+U (U = 3 eV on Cu), with Bader's analysis of the density", "program": "our DFT code", "known_error": "In our tests on over 100 crystals, our DFT code's and VASP's mean charges of an element differed by 0.01 e in the median, and by about 0.3 e at most, in perchlorates, where our DFT code's match a calculation with all the electrons."}, "notes": ["A Bader charge is not an oxidation state: in a salt it's usually smaller, and in an alloy it also counts how the atoms share the space.", "Our own script averages the atoms' charges, and gives any maximum of the density on a bond between two like atoms of a non-metal or metalloid to those atoms.", "The remaining notes are on the crystal's structure and ground state.", "In our tests on five chlorides and bromides, the gap in r²SCAN with a U was up to 1.5 eV too narrow. We have tested no fluoride, whose gap may be several eV too narrow.", "r²SCAN+U can choose the wrong magnetic order, or give one to a crystal that really has none."], "structure": {"cell": {"a": 4.659, "c": 9.481}, "sites": [["Li", "2a", 0, 0, 0], ["Cu", "2a", 0, 0, 0.3266], ["Sc", "2a", 0, 0, 0.659], ["F", "4c", 0.2, 0.2, 0.4985], ["F", "4c", 0.198, 0.198, 0.1591], ["F", "4c", 0.2085, 0.2085, 0.8224]], "relaxed_in": "r²SCAN+U (U = 3 eV on Cu)", "starting_structure": "a calculated one from the Alexandria database"}, "values": {"mean_charges_e": {"Li": 0.92, "Cu": 1.48, "Sc": 2.26, "F": -0.78}, "mean_basin_volumes_Å3": {"Li": 3.0, "Cu": 8.8, "Sc": 8.2, "F": 13.8}}, "ground_state": {"method": "r²SCAN+U", "program": "our DFT code", "energy_above_hull_meV_per_atom": 22, "magnetic_order": "antiferromagnetic"}, "run_times": {"this_property": ["Our DFT code, r²SCAN+U single point with Bader charges (36 atoms, 96 k-points, spin-polarised): 2.0 min on 16 vCPUs (Intel Xeon)."]}}